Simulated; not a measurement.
{"formula": "Sc4CS2", "space_group": "Cmmm", "property": "electric field gradients and quadrupole couplings", "method": {"name": "r²SCAN", "program": "dft", "known_error": "In our tests on 74 crystals, 83 quadrupole couplings of various elements lay typically 10% from the measured ones, and within 25% four times in five, though small ones can be far off."}, "notes": ["The gradients are for atoms at rest. Vzz is the tensor's principal value of largest size. A coupling is the size of eQVzz/h, for the isotope's tabulated quadrupole moment Q (Stone, IAEA, INDC(NDS)-0833, 2021). A site's number counts its element's sites in the structure's order."], "caution": "Some of these results are doubtful; see the notes after them.", "structure": {"cell": {"a": 7.232, "b": 10.105, "c": 3.526}, "sites": [["Sc", "4g", 0.2847, 0, 0], ["Sc", "4j", 0, 0.2755, 0.5], ["C", "2c", 0.5, 0, 0.5], ["S", "4e", 0.25, 0.25, 0]], "relaxed_in": "r²SCAN", "starting_structure": "a calculated one from the Alexandria database"}, "values": {"sites": {"Sc1": {"Vzz_1e21_V_per_m2": 0.7, "asymmetry": 0.57, "Vzz_axis": "along a", "isotope": "45Sc", "quadrupole_coupling_size_MHz": 3.73, "highest_NQR_line_MHz": 0.772}, "Sc2": {"Vzz_1e21_V_per_m2": -1.98, "asymmetry": 0.3, "Vzz_axis": "along b (towards a neighbouring C)", "isotope": "45Sc", "quadrupole_coupling_size_MHz": 10.5, "highest_NQR_line_MHz": 2.24}, "C": {"Vzz_1e21_V_per_m2": -0.47, "asymmetry": 0.61}, "S": {"Vzz_1e21_V_per_m2": 0.44, "asymmetry": 0.06, "isotope": "33S", "quadrupole_coupling_size_MHz": 0.734, "highest_NQR_line_MHz": 0.367}}}, "ground_state": {"method": "r²SCAN", "program": "dft", "energy_above_hull_meV_per_atom": 38, "magnetic_order": "none"}, "notes_on_the_results": {"notes": ["At C and S, a coarser mesh of k-points may change the gradient by up to a quarter, or by 0.04 × 10²¹ V/m² where it is small."]}, "run_times": {"this_property": ["r²SCAN single point with electric field gradients, 2 runs (7 atoms): 8 s (1,500 k-points) and 14 s (3,072 k-points) on 16 vCPUs (AMD EPYC)."]}}